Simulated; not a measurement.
{"formula": "C6H10O3N2·H2O", "space_group": "P1", "property": "Bader charges", "method": {"name": "r²SCAN+rVV10, with Bader's analysis of the density", "program": "our DFT code", "known_error": "In our tests on over 100 crystals, our DFT code's and VASP's mean charges of an element differed by 0.01 e in the median, and by about 0.3 e at most, in perchlorates, where our DFT code's match a calculation with all the electrons."}, "notes": ["Sites are numbered by element in the order of the structure's list, and are given only where an element's atoms differ by 0.05 e or more.", "A Bader charge is not an oxidation state: in a salt it's usually smaller, and in an alloy it also counts how the atoms share the space.", "Our own script averages the atoms' charges, and gives any maximum of the density on a bond between two like atoms of a non-metal or metalloid to those atoms.", "The remaining notes are on the crystal's structure and ground state.", "In a crystal of molecules, the gap in r²SCAN+rVV10 was typically 35 to 45% narrower than by G₀W₀ in our tests."], "structure": {"cell": {"a": 4.636, "b": 5.076, "c": 8.139, "alpha": 94.98, "beta": 91.7, "gamma": 100.89}, "sites": [["C", "1a", 0, 0, 0], ["C", "1a", 0.0434, 0.359, 0.8015], ["C", "1a", 0.5321, 0.0328, 0.6296], ["C", "1a", 0.6814, 0.2904, 0.5637], ["C", "1a", 0.7551, 0.2333, 0.3829], ["C", "1a", 0.838, 0.1554, 0.8899], ["H", "1a", 0.0797, 0.5789, 0.6062], ["H", "1a", 0.1376, 0.887, 0.9279], ["H", "1a", 0.1375, 0.1359, 0.0943], ["H", "1a", 0.2238, 0.6016, 0.2555], ["H", "1a", 0.3496, 0.562, 0.0822], ["H", "1a", 0.5298, 0.7942, 0.8128], ["H", "1a", 0.5234, 0.4267, 0.5664], ["H", "1a", 0.5582, 0.1206, 0.3139], ["H", "1a", 0.7093, 0.2751, 0.9674], ["H", "1a", 0.6949, 0.5498, 0.2748], ["H", "1a", 0.8415, 0.8604, 0.0628], ["H", "1a", 0.9245, 0.1092, 0.3787], ["O", "1a", 0.2881, 0.4707, 0.8672], ["O", "1a", 0.3232, 0.886, 0.5487], ["O", "1a", 0.4051, 0.6393, 0.1955], ["O", "1a", 0.8661, 0.478, 0.3159], ["N", "1a", 0.639, 0.9696, 0.7723], ["N", "1a", 0.9496, 0.4217, 0.6572]], "relaxed_in": "r²SCAN+rVV10", "starting_structure": "a measured one from the Crystallography Open Database"}, "values": {"mean_charges_e": {"C": 0.72, "H": 0.27, "O": -1.25, "N": -1.32}, "charges_of_unlike_sites_e": {"C1": -0.01, "C2": 1.53, "C3": 1.55, "C4": 0.36, "C5": 0.53, "C6": 0.38, "H1": 0.52, "H2": 0.03, "H3": 0.04, "H4": 0.64, "H5": 0.62, "H6": 0.49, "H7": 0.07, "H8": 0.07, "H9": 0.07, "H10": 0.64, "H11": 0.04, "H12": 0.05, "O1": -1.27, "O2": -1.25, "O3": -1.26, "O4": -1.22}, "mean_basin_volumes_Å3": {"C": 6.7, "H": 4.4, "O": 16.8, "N": 13.1}}, "ground_state": {"method": "r²SCAN+rVV10", "program": "our DFT code", "energy_above_hull_meV_per_atom": 129, "magnetic_order": "none"}, "notes_on_the_results": {"notes": ["The remaining notes are on the crystal's structure and ground state.", "Its volume ends 8% smaller than in the measured structure from which it began. The calculation leaves out thermal and zero-point expansion.", "Another structure of this formula, a measured one (COD 2010804) in space group P2_1, made of separate C₆H₁₂O₄N₂ molecules, lies 6 meV per atom below the crystal."]}, "run_times": {"this_property": ["Our DFT code, r²SCAN+rVV10 single point with Bader charges (24 atoms, 216 k-points): 26 s on 16 vCPUs (Intel Xeon)."]}}